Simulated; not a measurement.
{"formula": "LaIrIn4", "space_group": "Cmcm", "property": "electric field gradients and quadrupole couplings", "method": {"name": "r²SCAN", "program": "dft", "known_error": "These runs use's own PAW data, which differ from the ground state's."}, "notes": ["The gradients are for atoms at rest. Vzz is the tensor's principal value of largest size. A coupling is the size of eQVzz/h, for the isotope's tabulated quadrupole moment Q (Stone, IAEA, INDC(NDS)-0833, 2021). A site's number counts its element's sites in the structure's order.", "Spin–orbit coupling is left out, which can move the gradients at and beside Ir and In. In our tests it moved some heavy elements' by next to nothing, and Bi's in Bi₂Se₃ by over half."], "caution": "Some of these results are doubtful; see the notes after them.", "structure": {"cell": {"a": 4.538, "b": 17.007, "c": 7.426}, "sites": [["La", "4c", 0, 0.3747, 0.25], ["Ir", "4c", 0, 0.7264, 0.25], ["In", "4a", 0, 0, 0], ["In", "4c", 0, 0.5701, 0.25], ["In", "8f", 0, 0.1856, 0.0507]], "relaxed_in": "r²SCAN", "starting_structure": "a calculated one from the Alexandria database"}, "values": {"sites": {"La": {"Vzz_1e21_V_per_m2": 10.8, "asymmetry": 0.03, "isotope": "139La", "quadrupole_coupling_size_MHz": 53.7, "highest_NQR_line_MHz": 11.5}, "Ir": {"Vzz_1e21_V_per_m2": 7.49, "asymmetry": 0.51, "Vzz_axis": "along c", "isotope": "191Ir", "quadrupole_coupling_size_MHz": 148, "highest_NQR_line_MHz": 77.0}, "In1": {"Vzz_1e21_V_per_m2": -10.3, "asymmetry": 0.91, "isotope": "115In", "quadrupole_coupling_size_MHz": 192, "highest_NQR_line_MHz": 29.8}, "In2": {"Vzz_1e21_V_per_m2": -22.4, "asymmetry": 0.1, "isotope": "115In", "quadrupole_coupling_size_MHz": 419, "highest_NQR_line_MHz": 69.8}, "In3": {"Vzz_1e21_V_per_m2": 11.2, "asymmetry": 0.66, "isotope": "115In", "quadrupole_coupling_size_MHz": 208, "highest_NQR_line_MHz": 33.5}}}, "ground_state": {"method": "r²SCAN", "program": "dft", "energy_above_hull_meV_per_atom": 0, "magnetic_order": "none"}, "notes_on_the_results": {"notes": ["By Löwdin's projections in the DFT code, Ir's d orbitals hold 8.22 electrons, and dxy + dx²−y² − (dxz + dyz)/2 − dz² is −0.01, with z along the axis of Vzz. These counts move charge from anions to cations, so they compare only between sites with like neighbours, and to about 0.03 electron. A positive imbalance makes Vzz more positive, but uneven p orbitals, which aren't counted, often outweigh it.", "The gradient at Ir is less sure than the known error says.", "At La, In1, In2 and In3, a coarser mesh of k-points may change the gradient by up to a quarter, or by 0.04 × 10²¹ V/m² where it is small.", "Where the asymmetry is near 1, Vzz's sign and axis say little."]}, "run_times": {"this_property": ["r²SCAN single point with electric field gradients (12 atoms, 756 k-points): 91 s on 4 vCPUs (Intel Xeon).", "r²SCAN single point with electric field gradients on a coarser k-mesh as a check (12 atoms, 360 k-points): 1.8 min on 4 vCPUs (Intel Xeon).", "r²SCAN single point (12 atoms, 360 k-points): 23 s on 16 vCPUs (AMD EPYC).", "Together these used 19 vCPU-minutes."]}}